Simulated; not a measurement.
{"formula": "Fe2PdPt", "space_group": "Cmmm", "property": "optical response and colour of a metal", "method": {"name": "r²SCAN", "program": "dft", "known_error": "In our tests on 21 metals, its reflectance near 633 nm missed the measured one by 4 percentage points in the median, but by 19 to 28 in copper, TiN and AuAl₂, and in an earlier test by 38 in VN."}, "notes": ["The spectrum is that of independent particles, without local fields or spin–orbit coupling. The free electrons' damping isn't calculated, but taken as 0.1 eV. The transitions between bands are smeared by 0.1 eV, and their lifetimes, which would smooth peaks and dips, are left out.", "A reflectance is a flat surface's at normal incidence, and the colour is that of its mirror reflection in daylight. They and ε are means over polarisations. The film is free-standing and has that mean ε, and the sunlight is AM1.5G. The sphere is far smaller than the wavelength, and a value for a range is a mean over photon energy.", "These are the figures of the magnetic order that is given, and can change much with that order. The plasma energy and colour can be far off if the moments are false.", "The lowest plasmon is taken as the first energy at which ε₁ rises through zero with an ε₂ under 2, or under 5 if that zero is sharp.", "The remaining notes are on the crystal's structure and ground state.", "r²SCAN can give a metal moments that are too large, or that the real one lacks, and can choose the wrong order."], "values": {"unscreened_plasma_energy_of_free_electrons_eV": 6.36, "least_unscreened_plasma_energy_over_polarisations_eV": 6.04, "polarisation_of_plasmon_and_onset": "none, as they are those of the mean ε", "lowest_plasmon_eV": null, "interband_onset_eV": null, "reflectance_percent": {"450 nm": 57, "550 nm": 61, "633 nm": 61, "650 nm": 61}, "permittivity_at_633_nm": {"ε1": -4.0, "ε2": 27}, "interband_ε2": {"0.5 eV": 43, "0.75 eV": 17, "1 eV": 15, "1.25 eV": 19, "1.5 eV": 26, "2 eV": 26, "3 eV": 15, "5 eV": 6.6}, "plasmonic_quality_−ε1/ε2_at_633_nm": 0.15, "colour_CIELAB": {"L*": 82, "a*": -1, "b*": 3, "C*": 3}, "sunlight_absorbed_by_an_opaque_piece_percent": 36, "daylight_through_a_10_nm_film_percent": 18, "width_of_hyperbolic_range_eV": 0.0, "absorption_of_a_small_sphere_in_water_um2_per_um3": {"400 to 700 nm": 14, "700 to 1350 nm": 5.4}, "mean_interband_ε2_from_800_to_2500_nm": 21}, "structure": {"cell": {"a": 5.457, "b": 7.42, "c": 2.727}, "sites": [["Fe", "4e", 0.25, 0.25, 0], ["Pd", "2c", 0.5, 0, 0.5], ["Pt", "2d", 0, 0, 0.5]], "relaxed_in": "r²SCAN", "starting_structure": "a calculated one from the Alexandria database"}, "ground_state": {"method": "r²SCAN", "program": "dft", "energy_above_hull_meV_per_atom": 0, "magnetic_order": "ferromagnetic"}, "notes_on_the_results": {"notes": ["The free electrons' plasma energy is 6.36 eV (6.0 along a, 6.3 along b and 6.7 along c). The mean ε₁ first rises through zero at 1.30 eV, but with an ε₂ of 22 that is too damped to count as a plasmon. The mean ε has no plasmon up to 24 eV.", "Up to 8 eV, the mean ε₂ of the transitions between bands has a local peak of 30 at 1.7 eV. It is already over 1 at 0.3 eV, the lowest energy that is looked at, so no onset is given.", "At 633 nm, depending on the polarisation, it reflects 64% along a, 56% along b and 62% along c, a contrast of 8 points.", "The absorption of a small sphere of it in water has no strong, clear peak between 0.5 and 5 eV, but rises to 81 μm² per μm³ by 5 eV. The sphere's plasmon needs ε₁ near −3.5 and a small ε₂.", "From 7.17 eV to 7.63 eV, ε₁ is negative for one polarisation and positive for another, and that is the widest of several such stretches. But to count as hyperbolic it has to be larger in size than ε₂ in both, and no such range is 0.05 eV wide. Within that stretch it comes nearest at 7.35 eV, where ε is −0.49 + 3.5i along a, 0.52 + 3.6i along b and −0.43 + 3.4i along c."]}, "run_times": {"this_property": ["r²SCAN single point with independent-particle optics (4 atoms, 3,744 k-points, 1,872-point k-mesh for the optics, 77 bands, k·p interpolation between the k-points, spin-polarised): 49 s on 16 vCPUs (AMD EPYC)."]}}